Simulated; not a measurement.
{"material": "amorphous Ni₅₅Ta₂₀Si₁₅Al₁₀", "nominal_atomic_percent": {"Al": 10.0, "Ni": 55.0, "Si": 15.0, "Ta": 20.0}, "how_its_cells_were_made": "The learned potential PET-MAD-S 1.6 cooled 6 melts of about 100 atoms (starting temperature 2200 to 2700 K) at 24 to 30 K/ps, with its pressure corrected to DFT's, to 45% of their starting temperature, and then to 300 K in a few ps. VASP, in r²SCAN at one k-point, without spin, then relaxed each glass's atoms and volume at 0 K. So fast a quench leaves more disorder than a real glass has, and the composition may really crystallise or unmix.", "cells": 6, "density": {"method": "The volume that VASP's r²SCAN gave after the learned potential's quench.", "known_error": "Against 31 measured amorphous metals it was 3% high on average, and its root-mean-square error in a change was 9%.", "g_per_cm3": 9.95}, "resistivity": {"method": "Calculated by the Kubo–Greenwood formula, in r²SCAN without spin, by our plane-wave PAW DFT code, at 500 eV on a shifted 3×3×3 mesh. The formula's delta function is broadened to a half-width of 0.1 eV at 1/e of its height. The cells' conductivities are averaged over the axes and then over the cells. The structure is VASP's relaxed one, with no thermal motion, so the temperature enters only by the Fermi function. Spin–orbit coupling, localisation beyond the cell, and a real sample's impurities, voids and surfaces are left out.", "known_error": "It narrowly missed our bar on 93 measured amorphous metals with under 40% of Mn, Fe and Co. It was about 10% low on average, and the root-mean-square error of the logarithm was 26% (32% among films), against 53% for one constant. By a split made afterwards, the 71 that are based on transition metals give 21% against 28%, with 83% of clearly different pairs in the right order, where our bar is 85%. All ten that measure over 300 µΩ cm came out at 0.4 to 0.7 of that. Only one of the 93 held nitrogen, and none was a boride or phosphide of an early transition metal.", "numerical_tests": "In tests on other cells, a 4×4×4 mesh moved seven resistivities by −2 to +7%. In PBEsol, 200 atoms moved three glasses' by about 1%, and raised a better conductor's by 19%. Our own sum on VASP's matrix elements agreed within 3% in three cells, in r²SCAN and PBEsol.", "cautions": ["Some of these results are doubtful; see the notes after them."], "at_300_k_microohm_cm": 193.0, "its_standard_error_over_the_cells": 2.0, "by_cell_microohm_cm": {"1": 193.0, "2": 196.0, "3": 195.0, "4": 193.0, "5": 199.0, "6": 184.0}, "at_other_broadenings_microohm_cm": {"0.05 eV": 202.0, "0.2 eV": 186.0, "0.4 eV": 177.0}, "notes_on_the_results": {"cautions": ["In cells 1, 4 and 5, the program found no broadening at which the conductivity is level at 300 K.", "Among the checked alloys that were calculated at 100 to 200 µΩ cm, one constant did as well as this method (22%), so a small difference from another such alloy may not be real."]}}, "thermal_conductivity": {"method": "The electrons' part is from the same Kubo–Greenwood sums, in r²SCAN without spin, by our plane-wave PAW DFT code. The vibrations' part is by the harmonic theory of Allen and Feldman, in r²SCAN without spin, by our plane-wave PAW DFT code. That relaxed the atoms of cells 1 and 2 again, and found the force constants by perturbation theory, at 500 eV and Γ with the levels smeared by 0.2 eV. They were interpolated to 4×4×4 wavevectors, and the theory's delta function was given a standard deviation of 0.62 to 0.64 meV. The structure is frozen at every temperature. Anharmonicity and the long free paths of sound waves are left out.", "known_error": "It failed our check on 17 totals from laboratories, with a root-mean-square error of the logarithm of 44%, against 42% for a guess from one resistivity for all. Without one paper's three Fe–Sn films, whose values are indirect, those are 27 and 39%. By a split made afterwards, the seven non-magnetic ones, all bulk glasses of Zr or Pd, give 9 and 15%, but are too few to judge by. The electrons' part has the resistivity's error. In five non-magnetic glasses the vibrations' part was 0.4 to 0.8 of what the measured total leaves after the Wiedemann–Franz law. Only room temperature was compared.", "total_at_300_k_w_per_m_k": 4.37, "electrons_part_at_300_k_w_per_m_k": 3.8, "their_lorenz_number_v2_per_k2": 2.45e-08, "vibrations_part_at_300_k_w_per_m_k": 0.57, "total_by_temperature_w_per_m_k": {"100 K": 1.69, "150 K": 2.4, "200 K": 3.07, "250 K": 3.72, "300 K": 4.37, "400 K": 5.67, "500 K": 7.0, "600 K": 8.35}}, "thermopower": {"method": "The same Kubo–Greenwood sums, in r²SCAN without spin, by our plane-wave PAW DFT code.", "known_error": "It isn't converged in the mesh or the broadening, and halving or doubling that flipped its sign in about a third of 270 alloys. In three papers' nine glasses, eight of them based on Ca or Ga, its sign was right, and its root-mean-square error was 4 µV/K, against 6 for guessing zero. It didn't follow their changes with composition.", "at_300_k_microvolt_per_k": 1.4, "its_standard_error_over_the_cells": 2.0, "at_other_broadenings_microvolt_per_k": {"0.05 eV": 0.3, "0.2 eV": 2.1}}, "density_of_states": {"method": "Our sums over the same levels, in r²SCAN without spin, by our plane-wave PAW DFT code, each broadened by exp(−x²/s²) with s = 0.15 eV, and counting both spins.", "known_error": "It wasn't checked against measurements. A measured Sommerfeld coefficient is larger than the bare one, by the electrons' coupling to vibrations and spins.", "at_the_fermi_level_per_ev_and_atom": 0.57, "bare_sommerfeld_coefficient_mj_per_k2_and_mole_of_atoms": 1.3, "by_depth_below_the_fermi_level_per_ev_and_atom": {"0.5 eV": 0.75, "1 eV": 1.1, "1.5 eV": 1.71, "2 eV": 1.74, "2.5 eV": 1.74, "3 eV": 1.82, "3.5 eV": 1.39, "4 eV": 0.96, "4.5 eV": 0.7, "5 eV": 0.5, "5.5 eV": 0.38, "6 eV": 0.3, "6.5 eV": 0.26, "7 eV": 0.21, "7.5 eV": 0.14, "8 eV": 0.12}}, "thermodynamics": {"method": "Our harmonic sums over the modes of cells 1 and 2, in r²SCAN without spin, by our plane-wave PAW DFT code, at constant volume and with no part for electrons or spins.", "known_error": "They weren't checked against measurements. They leave out anharmonicity, expansion, the glass transition and the configurational entropy.", "heat_capacity_j_per_g_k": {"100 K": 0.176, "150 K": 0.236, "200 K": 0.269, "250 K": 0.288, "300 K": 0.3, "400 K": 0.313, "500 K": 0.319, "600 K": 0.322}, "vibrational_entropy_at_300_k_j_per_k_and_mole_of_atoms": 29.7, "zero_point_energy_mev_per_atom": 38.9}, "run_times": ["r²SCAN ground state and Kubo–Greenwood sums in our DFT code, 6 runs (100 atoms): 181 to 254 s each on 16 vCPUs (AMD EPYC).", "r²SCAN relaxation, perturbation theory and Allen–Feldman sums in our DFT code, 2 runs (100 atoms): 647 to 692 s each on 16 vCPUs (AMD EPYC)."]}